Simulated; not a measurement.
{"formula": "ZnAl7", "space_group": "Fm-3m", "property": "electric field gradients and quadrupole couplings", "method": {"name": "r²SCAN", "program": "dft", "known_error": "In our tests on 74 crystals, 83 quadrupole couplings of various elements lay typically 10% from the measured ones, and within 25% four times in five, though small ones can be far off."}, "notes": ["The gradients are for atoms at rest. Vzz is the tensor's principal value of largest size. A coupling is the size of eQVzz/h, for the isotope's tabulated quadrupole moment Q (Stone, IAEA, INDC(NDS)-0833, 2021). A site's number counts its element's sites in the structure's order."], "structure": {"cell": {"a": 7.958}, "sites": [["Zn", "4a", 0, 0, 0], ["Al", "4b", 0.5, 0.5, 0.5], ["Al", "24d", 0, 0.25, 0.25]], "relaxed_in": "r²SCAN", "starting_structure": "a calculated one from the Alexandria database"}, "values": {"sites": {"Zn": {"Vzz_1e21_V_per_m2": 0.0}, "Al1": {"Vzz_1e21_V_per_m2": 0.0}, "Al2": {"Vzz_1e21_V_per_m2": 0.55, "asymmetry": 0.05, "Vzz_axis": "along ⟨110⟩ (towards a neighbouring Zn)", "isotope": "27Al", "quadrupole_coupling_size_MHz": 1.94, "highest_NQR_line_MHz": 0.582}}}, "ground_state": {"method": "r²SCAN", "program": "dft", "energy_above_hull_meV_per_atom": 20, "magnetic_order": "none"}, "notes_on_the_results": {"notes": ["By Löwdin's projections, Al2's p orbital along the axis of Vzz holds 0.81 electrons, and the two across it 0.69 each on average. These counts move charge from anions to cations, so they compare only between sites with like neighbours, and to about 0.03 electron. In our tests an imbalance of under 0.2 electron followed the gradient poorly."]}, "run_times": {"this_property": ["r²SCAN single point with electric field gradients, 2 runs (8 atoms): 5 s (12×12×12 k-mesh) and 7 s (15×15×15 k-mesh) on 4 vCPUs (AMD EPYC).", "r²SCAN single point (8 atoms, 9×9×9 k-mesh): 6 s on 4 vCPUs (AMD EPYC).", "Together these used 72 vCPU-seconds."]}}